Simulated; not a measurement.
{"formula": "C3H3InO6", "space_group": "P6_3", "property": "point defect", "of": {"defect": "Mg on In's site"}, "method": {"name": "r²SCAN+rVV10 supercell at one k-point, searched from several starting structures in PBEsol, relaxed in VASP, given its energies by single points in our DFT code, corrected for its size, and set against HSE06's band edges", "program": "VASP 6.6.1 for the supercells' structures, with our DFT code for their energies, our DFT code for the band edges and the permittivity, and pydefect 0.10.1 for the correction", "known_error": "Twenty-four acceptors' levels were 0.26 eV from measured ones on average, and mostly too deep, and localised holes were up to 0.8 eV too deep; formation energies were 0.5 eV off for Schottky and Frenkel pairs, nearly all in halides, and a like calculation of neutral oxygen vacancies was 0.8 eV off. All those tests but the oxygen vacancies' had VASP's energies for the supercells, and not our DFT code's. The cells weren't relaxed again in our DFT code, which would usually change the energies only slightly. A capture's relaxation and emission peak are more sensitive to that."}, "notes": ["Charges from +1 to −1 were calculated, in a supercell of 156 atoms whose images lie 12.5 Å apart. There, at one mean-value k-point, away from Γ, VASP relaxed eight defect structures with PBEsol, and then, with r²SCAN+rVV10, the best at each charge that the defect held. A relaxation stops, often at its first step in the second functional, once it is predicted to gain under 4 meV more in the first or 8 meV in the second, and that gain is counted. One that runs out of steps may have up to 50 meV left. The size correction (after Kumagai and Oba) uses a static permittivity of 4.6 to 5.0 by axis.", "The remaining notes are on the crystal's structure and ground state.", "The gap in r²SCAN+rVV10 is typically 20 to 30% too narrow, by our tests."], "caution": "Some of these results are doubtful; see the notes after them.", "values": {"host_band_gap_eV": 6.8, "stable_charges": [0, -1], "further_charges_may_be_stable": true, "transition_levels": [{"charges": "0/-1", "above_valence_band_eV": 2.17, "below_conduction_band_eV": 4.63, "kind": "hole localised at the defect"}], "formation_energy_with_fermi_level_at_valence_band_top_eV": {"0": 2.3, "-1": 4.47}, "formation_energy_with_fermi_level_in_mid_gap_eV": 1.07, "growth_for_these_energies": {"chemical_potentials_from_elements_at_0_K_eV": {"Mg": -5.07, "In": -1.72}, "in_equilibrium_with": ["the phases into which the crystal would decompose, in its place", "elemental C", "solid CO₂ from the Materials Project", "solid In(OH)₃ from the Materials Project", "solid MgCO₃ from the Materials Project", "solid InO(OH) from the Materials Project"]}, "unpaired_electrons": {"0": 1, "-1": 0}, "capture_of_a_carrier": {"charge_before": 0, "captures": "electron", "zero_phonon_line_eV": 4.63, "relaxation_energy_eV": 1.57, "mean_phonon_energy_meV": 84, "huang_rhys_factor": null, "classical_barrier_to_nonradiative_capture_eV": 1.49, "emission_peak_if_radiative_eV": 3.06, "emission_width_at_300_K_eV": 0.89}}, "structure": {"cell": {"a": 12.521, "c": 6.734}, "sites": [["In", "6c", 0.0199, 0.3458, 0], ["H", "6c", -0.0148, 0.1419, 0.6744], ["H", "6c", 0.2039, 0.6971, 0.788], ["H", "6c", 0.2197, 0.5382, 0.268], ["C", "6c", 0.0802, 0.2182, 0.6601], ["C", "6c", 0.1251, 0.6066, 0.8239], ["C", "6c", 0.2243, 0.7639, 0.2827], ["O", "6c", 0.0196, 0.5775, 0.7601], ["O", "6c", 0.0477, 0.8485, 0.5531], ["O", "6c", 0.1124, 0.3187, 0.7478], ["O", "6c", 0.1469, 0.5374, 0.9313], ["O", "6c", 0.1555, 0.6815, 0.4043], ["O", "6c", 0.1736, 0.3647, 0.1812]], "relaxed_in": "r²SCAN+rVV10", "starting_structure": "a measured one from the Crystallography Open Database"}, "ground_state": {"method": "r²SCAN+rVV10", "program": "our DFT code", "energy_above_hull_meV_per_atom": 130, "magnetic_order": "none"}, "notes_on_the_results": {"notes": ["Aligned by the mean electrostatic potential, HSE06's valence-band top lies 0.78 eV below r²SCAN+rVV10's, and its conduction-band bottom 0.57 eV above r²SCAN+rVV10's, whose gap is 5.46 eV with the supercell's settings. Unless it is said below, a deep level stays put while those edges move, so its depth changes by that edge's shift.", "The formation energies and levels are from single points in our DFT code with r²SCAN+rVV10, at the same k-point, on the structures that VASP relaxed: the perfect cell's and the defect's at charges of +1, 0 and −1, and also as the trapped hole distorts it. The elements' energies are our DFT code's too, as the chemical potentials are. The structures, the spins, the orbitals that decide which states count and the relaxation that follows a capture are VASP's. So are r²SCAN's own gap and band edges above, and the energy by which the perfect crystal traps a carrier, which therefore compares only roughly with the energies here.", "At the level (0/−1) the hole is localised on a single O (one with 1 C and 1 Mg neighbours). Its energy is taken from the orbital that it empties, in the distorted cell with that orbital filled, since r²SCAN would spread it out, and moves with the valence-band top from r²SCAN to HSE06. It isn't known whether the defect can turn positive, since no starting structure put a second hole into the first one's distortion.", "At a charge of −1, it has 6 O at 2.05 to 2.09 Å, where In had 6 O at 2.15 to 2.19 Å. At a charge of 0 the defect has the localised hole. 80% of its orbital is on one O, with 14% on another O nearby. The first O's bond to C, of 1.24 Å, lengthens by 0.04 Å, and its bond to Mg, of 2.09 Å, lengthens by 0.65 Å. The angle between those two bonds closes from 128° to 115°.", "By these energies the crystal can't form from H₂ and O₂ at 1000 K and 1 bar (−0.71 eV for H and −1.10 eV for O), so, of the growths that its competing phases allow, the one that needs the least of those gases is taken, whether or not it is the best. These energies put the crystal 130 meV per atom above its competing phases of other formulas, so it is taken as level with them, which narrows the chemical potentials' range or fixes them.", "At a charge of 0 the defect can capture an electron from the conduction-band bottom, which frees 4.63 eV. The atoms then move, by 5.5 amu^½ Å in mass-weighted distance, and give 1.57 eV to phonons, so the emission peaks at 3.06 eV. Of that relaxation, 0.28 eV is the correction for the cell's size, mostly for the ions' polarisation beyond it. The motion and its forces are only those within the cell. By the forces that set off that motion, the phonons' mean energy is 84 meV, and so the Huang–Rhys factor is 19. That makes the band 0.86 eV wide at half its height in the cold, and 0.89 eV at 300 K. The two states' parabolas cross 1.5 eV up, which is the classical barrier to capture without light. Any error in HSE06's gap passes into these energies. Stiff modes rule the phonons' mean energy, and far softer ones the atoms' motion, so that Huang–Rhys factor can't be trusted. The electron is taken from its band's edge, though by this method it first traps itself in this crystal, by 1.42 eV, which would lower the zero-phonon line by as much. In our tests in GaN, this method's emission peaks were 0.15 to 0.9 eV too low.", "By this method a hole also traps itself in the perfect crystal, by 1.08 eV, so no more than the rest of its depth binds it to the defect.", "With the Fermi level less than 2.33 eV below the conduction-band bottom its energy is below zero, so it would form until it had pushed the Fermi level back. No growth is in equilibrium with so unstable a crystal. Its own atoms' chemical potentials are on average 0.13 eV higher than those that are used, and one element's may be many times that, which would shift the formation energies, but not the levels.", "Only the nearest neighbours are listed, so longer bonds may be left out. HSE06 often makes so wide a gap too narrow, by a few tenths of an eV or, in the widest, by over 2 eV, so levels may lie further from one edge or both than is given, and one just inside the true gap may be missed. The edges' error also passes into the formation energies of charged states, and of those with a shallow or localised carrier."]}, "run_times": {"this_property": ["Our DFT code, r²SCAN single point, 2 runs (78 atoms): 17 s (16 k-points) and 25 s (54 k-points) on 16 vCPUs.", "Our DFT code, r²SCAN single point with band energies, 3 runs (78 atoms): from 13 s (16 k-points, bands at 3 k-points) to 29 s (16 k-points, bands at 28 k-points) on 16 vCPUs (AMD EPYC), summing to 61 s.", "Our DFT code, HSE06 single point (78 atoms, 12 k-points): 3.9 min on 32 vCPUs (Intel Xeon).", "Our DFT code, r²SCAN DFPT Γ-point phonons, permittivity and Born charges with their ground state (78 atoms, 16 k-points, further k-points of its own for the field's response): 7.1 min on 16 vCPUs (AMD EPYC).", "pydefect, finite-size charge corrections, 19 runs: 2 to 5 s each on 4 vCPUs, summing to 51 s.", "Our DFT code, r²SCAN+rVV10 single point, 5 runs (156 atoms, 1 k-point): from 60 s (charged cell) to 1.7 min (spin-polarised) on 4 vCPUs (Intel Xeon), summing to 6.6 min.", "Our DFT code, r²SCAN+rVV10 single point with band energies, 2 runs (78 atoms, 45 k-points): 62 s (bands at 4 k-points) and 1.7 min (bands at 12 k-points) on 4 vCPUs (Intel Xeon).", "Its runs, timed or not, include those on the perfect crystal, and any on an element, but not those behind its hull of competing phases."]}}